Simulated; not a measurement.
{"formula": "Ni3ZnSi5", "space_group": "C2/c", "property": "relaxed structure and formation energy", "method": {"name": "r²SCAN", "program": "dft", "known_error": "On alloys and other crystals with few anions or none in our tests, it missed measured formation enthalpies by 0.05 eV per atom and volumes by 1.5% on average. Its competing phases and elements may have used any of our builds. Put on one zero, their energies agreed within 0.13 meV per atom in nine of ten, but about one magnetic run in fifty ended in another state."}, "notes": ["A learned potential took the relaxation's first steps, and DFT finished it. No distortion of lower symmetry was looked for, except any that an order of spins or orbitals brings, so the crystal may be unstable against one.", "The hull is built from a list of measured and predicted phases of these elements, in the same method. Most of those were relaxed by a learned potential and then loosely by DFT, which in a few left the potential's cell as it was.", "In our tests the cohesive energies of 22 transition metals missed by 0.4 eV per atom on average, and a compound carries its elements' errors in proportion.", "The states at the Fermi level are averaged over about 0.1 eV.", "A label such as Ni1 counts that element's sites, in the structure's order.", "The formation energy is relative to ferromagnetic fcc Ni, hcp Zn and diamond Si.", "Our list of phases has no other structure of this formula, so none was compared."], "structure": {"cell": {"a": 12.092, "b": 5.409, "c": 7.598, "beta": 108.43}, "sites": [["Ni", "4a", 0, 0, 0], ["Ni", "8f", 0.1731, 0.4881, 0.3368], ["Zn", "4e", 0, 0.7363, 0.25], ["Si", "4e", 0, 0.2478, 0.25], ["Si", "8f", 0.1641, 0.2533, 0.5856], ["Si", "8f", 0.1659, 0.2487, 0.0801]], "relaxed_in": "r²SCAN", "before_relaxation": {"source": "a guess, made by putting other elements into another crystal's structure, and relaxing or resizing it with learned potentials", "space_group": "C2/c", "cell": {"a": 12.085, "b": 5.399, "c": 7.617, "beta": 108.52}, "sites": [["Ni", "4a", 0, 0, 0], ["Ni", "8f", 0.1735, 0.4873, 0.3367], ["Zn", "4e", 0, 0.7379, 0.25], ["Si", "4e", 0, 0.2473, 0.25], ["Si", "8f", 0.1633, 0.254, 0.5852], ["Si", "8f", 0.1655, 0.2493, 0.0794]]}}, "values": {"formation_energy_eV_per_atom": -0.367, "energy_above_hull_meV_per_atom": 0, "cohesive_energy_eV_per_atom": 4.67, "band_gap_eV": 0.0, "states_at_fermi_level_per_eV_per_atom": 0.22, "unenhanced_sommerfeld_coefficient_mJ_per_K2_per_mol_of_atoms": 0.52, "density_g_per_cm3": 5.38, "volume_Å3_per_atom": 13.09, "magnetic_order": "none", "dimensions_of_bonding": 3, "is_polar": false, "nearest_neighbours_Å": {"Ni–Si": 2.28, "Ni–Zn": 2.38}, "neighbours": {"Ni1": "6 Si (2 at 2.32 and 4 at 2.33 Å) and 2 Zn at 2.38 Å", "Ni2": "7 Si at 2.28 to 2.37 Å and 1 Zn at 2.40 Å", "Zn": "4 Ni (2 at 2.38 and 2 at 2.40 Å) and 6 Si at 2.64 to 2.77 Å", "Si1": "4 Ni (2 at 2.32 and 2 at 2.37 Å), 2 Zn at 2.64 and 2.77 Å and 4 Si (2 at 2.69 and 2 at 2.71 Å)", "Si2": "4 Ni at 2.28 to 2.34 Å, 1 Zn at 2.66 Å and 5 Si (2 at 2.69, 2 at 2.72 and 1 at 2.78 Å)", "Si3": "4 Ni (2 at 2.32, 1 at 2.33 and 1 at 2.36 Å), 1 Zn at 2.67 Å and 5 Si at 2.68 to 2.72 Å"}, "shortest_distances_of_other_pairs_Å": {"Ni–Ni": 3.65}, "lowest_mixture_of_other_formulas": [{"formula": "NiSi2", "space_group": "Fm-3m", "share_of_atoms": 0.778, "formation_energy_eV_per_atom": -0.351, "structure_is_from": "the Materials Project"}, {"formula": "Ni2Zn3Si", "space_group": "Fd-3m", "share_of_atoms": 0.222, "formation_energy_eV_per_atom": -0.328, "structure_is_from": "the Materials Project"}], "energy_above_that_mixture_meV_per_atom": -20}, "notes_on_the_results": {"notes": ["The relaxed crystal is itself among the listed phases, one built by analogy with a form of Pt₃ZnSi₅.", "No lower state came from starting with parallel spins.", "Its electrons could fill whole bands, but these overlap the next by at least 1.76 eV."]}, "run_times": {"relaxation_and_ground_state": ["The learned potential PET-OMat, first guess at the structure, which DFT may not use (18 atoms): 9 s on 4 vCPUs (AMD EPYC).", "r²SCAN single point (18 atoms, 36 k-points, spin-polarised): 19 s on 4 vCPUs (AMD EPYC).", "r²SCAN single point, 4 runs (18 atoms): from 6 s (135 k-points, light settings) to 21 s (432 k-points) on 16 vCPUs (AMD EPYC), summing to 49 s.", "r²SCAN relaxation (18 atoms, 200 k-points, 5 steps): 15 s on 16 vCPUs (AMD EPYC).", "r²SCAN single point with band energies (18 atoms, 240 k-points, bands at 282 k-points): 31 s on 16 vCPUs (AMD EPYC).", "Together these used 27 vCPU-minutes."]}}